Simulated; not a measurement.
{"formula": "Ba2OsN4", "space_group": "P2_1/m", "property": "refractive index and optical absorption", "method": {"name": "r²SCAN by independent particles, moved to HSE06's gap, without excitons, local fields, phonons or spin–orbit coupling", "program": "dft", "known_error": "In our tests on 54 crystals with direct gaps over 1.2 eV, it missed the refractive index measured below the gap by 3% on average, while Abbe numbers were about a quarter too high, and absorption near the edge was often only half the measured."}, "notes": ["If p, d or f levels of Os form a band edge, spin–orbit coupling mixes them, which can brighten a weak or forbidden transition, though not one that parity forbids, and can shrink the spread between polarisations.", "If this gap lies between the filled and the empty d levels of Os, excitations within that shell can absorb light far below it.", "The onsets share the error of HSE06's gap. In our tests on 13 compounds of Ru, Rh or Os without moments, to which it gave under 2.3 eV, HSE06's gap was always wider than the measured one, by 0.35 eV on average.", "The remaining notes are on the crystal's structure and ground state.", "The gap in r²SCAN is typically 20 to 30% too narrow, by our tests."], "values": {"refractive_index_at_long_wavelengths": 2.32, "electronic_permittivity": 5.36, "refractive_index_at_589_nm": 2.45, "refractive_index_at_589_nm_by_polarisation": {"along b": 2.43, "at 35° from c": 2.45, "at 17° from a": 2.49}, "birefringence_at_long_wavelengths": 0.046, "birefringence_at_589_nm": 0.062, "abbe_number": 11, "onset_of_direct_absorption_at_1_per_μm_eV": 3.23, "onset_above_band_gap_eV": 0.13, "onset_of_direct_absorption_at_10_per_μm_eV": 3.46, "direct_absorption_at_589_nm_per_μm": 0, "efficiency_of_an_ideal_solar_cell_0.5_μm_thick_by_direct_absorption_percent": 2.6}, "structure": {"cell": {"a": 6.182, "b": 5.975, "c": 7.963, "beta": 108.39}, "sites": [["Ba", "2e", 0.2055, 0.25, 0.0197], ["Ba", "2e", 0.2918, 0.25, 0.557], ["Os", "2e", 0.7755, 0.25, 0.2169], ["N", "2e", 0.5647, 0.25, 0.3274], ["N", "2e", 0.6412, 0.25, 0.9829], ["N", "4f", 0.0458, 0.5107, 0.7222]], "relaxed_in": "r²SCAN", "starting_structure": "a calculated one from the Alexandria database"}, "ground_state": {"method": "r²SCAN", "program": "dft", "energy_above_hull_meV_per_atom": 28, "magnetic_order": "none"}, "notes_on_the_results": {"notes": ["Every transition is moved up by 0.67 eV, which makes the least direct gap 3.18 eV, as in HSE06. The band gap in HSE06 is 3.11 eV, and without phonons nothing is absorbed between the two.", "The transition across r²SCAN's least direct gap, at Γ, is forbidden or nearly so: its Kane energy 2|p|²/m is under 0.01 eV. The first transition at that point whose mean Kane energy is 1 eV or more lies 1.03 eV higher.", "Some polarisation reaches 1 per μm at 3.21 eV, and at 3.42 eV all of them do, a spread of 0.22 eV. The first polarisation lies at 31° from c and the last at 38° from a, 79° apart.", "Up to 10 eV, the mean ε₂, smoothed by 0.1 eV, has peaks of 6.7 at 4.2 eV, 5.0 at 5.3 eV and 8.2 at 8.0 eV.", "Sunlight (AM1.5G) offers 1.3 mA/cm² above the band gap of 3.11 eV, of which a film 500 nm thick on a mirror, with no reflection at its front, absorbs 1.0 by direct transitions. With only the radiative loss of a perfect absorber with that gap, a film's efficiency would be 2.6%.", "The remaining notes are on the crystal's structure and ground state.", "The crystal lies 28 meV per atom above another structure of this formula, one from our own calculations in space group C2/m."]}, "run_times": {"this_property": ["HSE06 single point with band energies (14 atoms, 36 k-points, bands at 10 k-points): 20 s on 16 vCPUs (AMD EPYC).", "r²SCAN single point with independent-particle optics (14 atoms, 60 k-points, 30-point k-mesh for the optics, 140 bands, k·p interpolation between the k-points): 64 s on 4 vCPUs (Intel Xeon).", "r²SCAN single point with independent-particle optics (14 atoms, 60 k-points, 1 k-point for the optics, 56 empty bands): 29 s on 4 vCPUs (Intel Xeon).", "Together these used 12 vCPU-minutes."]}}